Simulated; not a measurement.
{"formula": "Pt3Au2", "space_group": "R-3m", "property": "electric field gradients and quadrupole couplings", "method": {"name": "r²SCAN", "program": "dft", "known_error": "These runs use's own PAW data, which differ from the ground state's."}, "notes": ["The gradients are for atoms at rest. Vzz is the tensor's principal value of largest size. A coupling is the size of eQVzz/h, for the isotope's tabulated quadrupole moment Q (Stone, IAEA, INDC(NDS)-0833, 2021). A site's number counts its element's sites in the structure's order.", "Spin–orbit coupling is left out, which can move the gradients at and beside Pt and Au. In our tests it moved some heavy elements' by next to nothing, and Bi's in Bi₂Se₃ by over half."], "caution": "Some of these results are doubtful; see the notes after them.", "values": {"sites": {"Pt1": {"Vzz_1e21_V_per_m2": -6.02, "asymmetry": 0.0}, "Pt2": {"Vzz_1e21_V_per_m2": -6.63, "asymmetry": 0.0}, "Au": {"Vzz_1e21_V_per_m2": -2.49, "asymmetry": 0.0, "Vzz_axis": "along c", "isotope": "197Au", "quadrupole_coupling_size_MHz": 32.9, "highest_NQR_line_MHz": 16.4}}}, "structure": {"cell": {"a": 2.813, "c": 35.239}, "sites": [["Pt", "3a", 0, 0, 0], ["Pt", "6c", 0, 0, 0.1991], ["Au", "6c", 0, 0, 0.4006]], "relaxed_in": "r²SCAN", "starting_structure": "a calculated one from the Alexandria database"}, "ground_state": {"method": "r²SCAN", "program": "dft", "energy_above_hull_meV_per_atom": 34, "magnetic_order": "none"}, "notes_on_the_results": {"notes": ["At Au, a coarser mesh of k-points changes the gradient by 5%.", "By Löwdin's projections in the DFT code, Au's d orbitals hold 9.73 electrons, and dxy + dx²−y² − (dxz + dyz)/2 − dz² is +0.02, with z along the axis of Vzz. These counts move charge from anions to cations, so they compare only between sites with like neighbours, and to about 0.03 electron. A positive imbalance makes Vzz more positive, but uneven p orbitals, which aren't counted, often outweigh it.", "The gradient at Pt1 and Pt2 is what is left of large parts that cancel.", "The gradient at Au is less sure than the known error says. Those of linear gold(I) were 11 to 38% too small, and those of square-planar gold(III) up to 1.9 mm/s off, most of all where the measured one is near zero.", "At Pt1 and Pt2, a coarser mesh of k-points may change the gradient by up to a quarter, or by 0.04 × 10²¹ V/m² where it is small.", "We haven't compared a gradient at Pt1 and Pt2 with measurement, so the known error doesn't cover it."]}, "run_times": {"this_property": ["r²SCAN single point with electric field gradients (5 atoms, 5,400 k-points): 33 s on 4 vCPUs (Intel Xeon).", "r²SCAN single point with electric field gradients on a coarser k-mesh as a check (5 atoms, 2,704 k-points): 50 s on 4 vCPUs (Intel Xeon).", "r²SCAN single point (5 atoms, 1,568 k-points): 23 s on 4 vCPUs (AMD EPYC).", "Together these used 7.1 vCPU-minutes."]}}